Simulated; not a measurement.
{"material": "amorphous SiO₂/largely crystalline HfO₂ with an oxide layer of 50% Dy and 50% Po", "family": "dipole layers between amorphous silica and largely crystalline hafnia", "design": {"dopant": "Dy", "codopant": "Po", "share": 50}, "added_cations_1e14_per_cm2": {"Dy": 3.63, "Po": 3.63}, "method": "Learned potentials made this structure. NEP89 quenched the two films, and PET-MAD relaxed them, and then, with every mass set to 25 u, melted the middle of the stack at 5000 K, held it at 3200 K for 4.5 ps, cooled it to 1400 K in 9 ps and then to 100 K, and relaxed it. r²SCAN in our DFT code at 500 eV (PAW, Γ point, dipole correction) then relaxed it for up to 12 steps, towards 0.12 eV/Å. Atoms tagged 0 stayed where the potentials put them, and those tagged 2 moved as one body. The undoped stacks' and crystalline oxides' values were calculated beforehand in our DFT code, with the same PAW files. A threshold shift is the vacuum step of a blank, which is the same stack with a layer of HfO₂, less this stack's. The learned potential is poor for open 4f shells, so it melted Y in place of Dy, and only the DFT relaxation tells the two apart. There Dy is trivalent, with its 4f electrons held in the core, so their levels are left out of the gap.", "check_against_measurements": "This method missed its check: for six elements, differences between mean shifts were 0.32 V off, where 0.25 was allowed and predicting no change gives 0.44. That supports a large change's direction, and not its size. The other quantities are unchecked. Measured with Dy alone, in other stacks: about −0.25 V from a 1 nm cap, of which an unknown share reached the interface (Van Elshocht et al., Journal of Vacuum Science and Technology B 27, 209, 2009). No measured shift was compared for Po.", "limits": "There is no silicon channel, gate metal or fixed charge, and the layer was put at the interface by hand. The potentials have no explicit long-range electrostatics. PET-MAD's energies favour large dipoles more than r²SCAN's do, so it probably exaggerates differences between layers. The slab's free faces can set its gap. The melt's height is fixed by an assumed volume for each oxide, which the added thickness mostly repeats.", "note": "This is one small glass. Its step scatters from glass to glass by 0.6 to 1.2 V, depending on the layer, so only the mean of many is a prediction. A state's shares are as our DFT code divides it among the atoms, and another division would give other shares.", "caution": "Some of these results are doubtful; see the notes after them.", "zero_of_the_shifts": "The blank only adds HfO₂ to HfO₂, which should shift nothing, yet its vacuum step lies 0.26 ± 0.05 V from that of the stack with no layer, for an unknown cause. So the zero of these shifts is unsure by about that much, and those from the blank were mostly more negative than the measured ones.", "threshold_shift_of_all_cells_V": {"mean": -0.681, "standard_error": 0.073, "cells": 126, "mean_from_the_stack_with_no_layer": -0.402}, "r2SCAN": {"vacuum_step_hafnia_less_silica_eV": -0.428, "slab_gap_eV": 3.493, "highest_filled_state_shares": {"Si": 0.0, "O": 0.93, "Hf": 0.06, "Po": 0.0, "Dy": 0.02}, "lowest_empty_state_shares": {"Si": 0.03, "O": 0.51, "Hf": 0.03, "Po": 0.43, "Dy": 0.01}, "threshold_shift_V": -1.405, "largest_force_left_eV_per_angstrom": 0.656, "dopants": {"Dy": {"effective_coordination_number": 5.61, "oxygen_bond_angstrom": 2.294, "share_of_its_oxygens_on_Si": 0.5, "share_of_its_oxygens_on_Hf": 0.58}, "Po": {"effective_coordination_number": 3.33, "oxygen_bond_angstrom": 2.05, "share_of_its_oxygens_on_Si": 0.38, "share_of_its_oxygens_on_Hf": 0.62}}, "Si_O_Si_bridges": 37, "oxygens_on_one_Si": 22, "O_O_bonds": 0}, "structure_from_the_learned_potentials": {"cell_angstrom": [10.5, 10.5, 30.0], "elements": "Si O O O O Si O Si O O O O O O O O Si O O O O Si Si O Si Si Si Si O O O O O O O O O Si O O O Si Si O O O Si O Si Si Si Si O O Si O O O O O O O Si Si O O Si Si O Si O O Hf O O O Hf O O Hf O Hf Hf Hf O O O Hf Hf Hf O O O O O O O O O O O Hf O Hf Hf O O O Hf Hf O Hf O Hf O O O O O Hf Hf O O O O O Hf O O O O Hf Hf O Hf O O O O O O O Hf Hf Po O O O O O Dy O O Po Po O O Dy O O Dy O Po Dy O O", "tags": "1111100110011010000000000111011101111111110010011001101101101011000000012121111111212112121212121221222211211111112122222122211122122111222212221111111111111111111111", "positions_angstrom": [[0.47, 0.752, 12.882], [6.487, 4.383, 12.213], [9.958, 1.745, 12.083], [8.385, 7.833, 18.832], [3.999, 0.133, 10.579], [8.188, 0.898, 7.065], [1.486, 5.811, 5.416], [2.601, 10.158, 11.306], [0.986, 6.066, 15.096], [5.612, 6.841, 7.412], [10.018, 4.666, 8.675], [8.358, 3.285, 10.558], [6.479, 3.03, 17.356], [2.063, 1.444, 8.036], [8.771, 9.268, 10.625], [3.98, 1.221, 6.087], [5.26, 0.381, 6.658], [0.76, 6.857, 7.731], [5.217, 0.581, 8.258], [10.128, 4.132, 6.169], [8.543, 2.496, 7.391], [6.962, 6.324, 8.211], [1.515, 7.2, 6.325], [6.756, 0.891, 6.253], [4.861, 9.972, 9.367], [1.548, 4.918, 11.379], [9.879, 2.678, 10.755], [1.94, 2.118, 18.532], [9.312, 0.175, 6.09], [1.509, 10.219, 10.144], [8.442, 5.838, 11.654], [9.145, 6.018, 16.43], [3.102, 7.544, 6.539], [8.253, 8.157, 12.969], [3.239, 7.769, 14.484], [5.356, 8.714, 12.986], [6.257, 9.436, 10.022], [7.631, 6.577, 16.072], [7.348, 6.02, 14.594], [10.362, 1.706, 9.523], [6.786, 5.428, 9.657], [5.948, 3.544, 13.578], [1.259, 4.335, 6.129], [4.125, 8.691, 8.674], [2.743, 4.267, 12.16], [7.865, 5.227, 7.345], [2.407, 1.551, 6.406], [10.327, 9.78, 12.696], [9.619, 4.724, 17.299], [0.943, 5.465, 8.552], [9.067, 4.085, 7.424], [7.762, 9.173, 9.384], [4.349, 6.514, 12.545], [0.387, 9.993, 7.955], [8.788, 9.447, 12.258], [0.65, 8.519, 16.954], [1.448, 0.438, 5.71], [9.729, 4.107, 13.751], [1.697, 5.708, 9.945], [7.754, 7.709, 8.644], [0.404, 3.841, 11.016], [8.077, 10.421, 8.41], [7.58, 4.682, 10.949], [3.871, 7.978, 13.046], [0.643, 8.482, 5.772], [5.111, 9.277, 6.333], [0.287, 9.986, 6.332], [4.492, 8.036, 7.217], [2.027, 2.975, 5.672], [0.948, 0.635, 8.956], [1.867, 4.512, 7.632], [7.625, 8.2, 16.108], [8.436, 9.711, 23.046], [6.415, 10.291, 17.269], [4.556, 9.704, 24.532], [2.687, 7.809, 18.592], [9.779, 0.894, 20.339], [6.662, 6.027, 17.224], [0.415, 1.32, 14.392], [9.674, 7.957, 20.387], [5.401, 8.18, 18.655], [4.1, 7.732, 20.175], [0.602, 0.949, 24.143], [1.879, 9.552, 18.121], [7.321, 0.962, 22.762], [5.697, 6.544, 20.591], [3.586, 2.8, 20.93], [5.853, 0.957, 24.156], [1.564, 6.615, 16.918], [3.193, 6.195, 23.052], [0.694, 2.429, 19.544], [1.747, 9.697, 24.57], [3.224, 6.062, 20.925], [4.556, 6.198, 24.533], [8.551, 6.221, 20.874], [1.748, 6.194, 24.57], [2.915, 3.327, 18.204], [7.001, 6.21, 24.584], [1.751, 2.696, 24.569], [6.554, 4.233, 20.084], [4.606, 4.454, 22.568], [0.604, 7.948, 24.147], [4.602, 0.952, 22.571], [0.603, 4.447, 24.146], [4.582, 4.597, 20.425], [8.646, 1.032, 18.716], [4.559, 2.706, 24.525], [8.739, 2.635, 20.844], [4.295, 0.981, 20.483], [9.245, 2.467, 14.798], [0.588, 5.124, 17.867], [7.4, 2.677, 19.145], [4.667, 5.133, 18.558], [7.098, 6.187, 19.242], [9.849, 0.961, 22.559], [8.707, 4.552, 18.659], [9.853, 7.956, 22.563], [4.606, 7.947, 22.574], [9.806, 9.711, 24.517], [5.852, 4.457, 24.158], [8.439, 6.21, 23.052], [0.563, 6.656, 20.14], [7.324, 7.959, 22.766], [7.002, 2.708, 24.578], [6.998, 9.708, 24.575], [8.725, 9.779, 20.997], [6.479, 1.446, 16.087], [5.977, 1.435, 19.736], [2.075, 0.947, 22.755], [9.807, 6.205, 24.525], [3.488, 9.877, 16.858], [8.437, 2.711, 23.047], [3.192, 9.698, 23.053], [1.474, 1.266, 17.139], [4.323, 4.114, 16.892], [7.878, 0.257, 12.731], [9.85, 4.459, 22.562], [2.079, 7.946, 22.762], [7.323, 4.464, 22.767], [2.075, 4.446, 22.756], [0.266, 9.747, 19.42], [9.809, 2.707, 24.519], [5.854, 7.954, 24.16], [3.191, 2.699, 23.048], [5.213, 8.731, 16.686], [8.422, 0.893, 15.854], [2.88, 8.747, 11.977], [3.28, 5.78, 16.4], [3.632, 9.583, 20.891], [0.988, 6.085, 12.416], [8.713, 9.628, 17.378], [5.066, 4.396, 14.64], [9.583, 3.358, 16.481], [9.877, 6.095, 13.675], [2.764, 1.446, 15.417], [2.735, 0.822, 19.182], [2.046, 0.708, 12.434], [10.342, 4.682, 20.319], [5.553, 0.234, 14.688], [4.46, 2.012, 16.402], [2.997, 5.38, 14.053], [5.073, 2.318, 12.978], [5.813, 0.336, 12.706], [6.586, 6.779, 12.764], [7.18, 2.776, 14.415], [2.569, 3.422, 15.397]]}, "structure_after_r2SCAN": {"cell_angstrom": [10.5, 10.5, 30.0], "elements": "Si O O O O Si O Si O O O O O O O O Si O O O O Si Si O Si Si Si Si O O O O O O O O O Si O O O Si Si O O O Si O Si Si Si Si O O Si O O O O O O O Si Si O O Si Si O Si O O Hf O O O Hf O O Hf O Hf Hf Hf O O O Hf Hf Hf O O O O O O O O O O O Hf O Hf Hf O O O Hf Hf O Hf O Hf O O O O O Hf Hf O O O O O Hf O O O O Hf Hf O Hf O O O O O O O Hf Hf Po O O O O O Dy O O Po Po O O Dy O O Dy O Po Dy O O", "tags": "1111100110011010000000000111011101111111110010011001101101101011000000012121111111212112121212121221222211211111112122222122211122122111222212221111111111111111111111", "positions_angstrom": [[0.513, 0.844, 12.889], [6.58, 4.52, 12.194], [10.019, 1.848, 12.096], [8.733, 8.177, 18.766], [4.011, 0.114, 10.585], [8.188, 0.898, 7.065], [1.486, 5.811, 5.416], [2.605, 10.18, 11.317], [1.088, 6.202, 14.96], [5.612, 6.841, 7.412], [10.018, 4.666, 8.675], [8.438, 3.396, 10.569], [6.723, 3.302, 17.244], [2.063, 1.444, 8.036], [8.835, 9.281, 10.581], [3.98, 1.221, 6.087], [5.26, 0.381, 6.658], [0.76, 6.857, 7.731], [5.217, 0.581, 8.258], [10.128, 4.132, 6.169], [8.543, 2.496, 7.391], [6.962, 6.324, 8.211], [1.515, 7.2, 6.325], [6.756, 0.891, 6.253], [4.861, 9.972, 9.367], [1.662, 4.93, 11.299], [9.932, 2.733, 10.737], [2.039, 2.356, 18.399], [9.312, 0.175, 6.09], [1.524, 10.223, 10.143], [8.49, 6.002, 11.597], [9.285, 6.24, 16.213], [3.102, 7.544, 6.539], [8.201, 8.32, 12.944], [3.082, 8.018, 14.646], [5.289, 8.806, 13.165], [6.268, 9.429, 10.022], [7.786, 6.885, 16.027], [7.34, 6.312, 14.596], [10.361, 1.706, 9.525], [6.796, 5.464, 9.649], [6.109, 3.623, 13.532], [1.259, 4.335, 6.129], [4.125, 8.691, 8.674], [2.906, 4.272, 11.988], [7.865, 5.227, 7.345], [2.407, 1.551, 6.406], [10.337, 9.881, 12.703], [9.953, 5.119, 17.196], [0.943, 5.465, 8.552], [9.067, 4.085, 7.424], [7.776, 9.171, 9.38], [4.301, 6.63, 12.735], [0.387, 9.993, 7.955], [8.806, 9.561, 12.201], [0.939, 8.903, 16.857], [1.448, 0.438, 5.71], [9.77, 4.299, 13.65], [1.748, 5.765, 9.896], [7.754, 7.709, 8.644], [0.525, 3.847, 10.942], [8.077, 10.421, 8.41], [7.661, 4.804, 10.934], [3.8, 8.09, 13.23], [0.643, 8.482, 5.772], [5.111, 9.277, 6.333], [0.287, 9.986, 6.332], [4.492, 8.036, 7.217], [2.027, 2.975, 5.672], [0.948, 0.635, 8.956], [1.867, 4.512, 7.632], [7.869, 8.504, 16.064], [8.658, 10.06, 22.998], [6.687, 10.583, 17.296], [4.777, 10.054, 24.484], [2.986, 8.071, 18.496], [9.955, 1.234, 20.302], [6.873, 6.411, 17.262], [0.537, 1.44, 14.383], [9.988, 8.322, 20.366], [5.702, 8.51, 18.683], [4.336, 8.07, 20.165], [0.824, 1.299, 24.095], [2.135, 9.825, 18.144], [7.543, 1.312, 22.715], [5.939, 6.86, 20.524], [3.792, 3.169, 20.859], [6.075, 1.306, 24.108], [1.938, 7.043, 16.578], [3.415, 6.545, 23.004], [0.84, 2.704, 19.438], [1.968, 10.047, 24.522], [3.503, 6.398, 20.882], [4.778, 6.548, 24.486], [8.822, 6.578, 20.823], [1.97, 6.544, 24.523], [2.889, 3.553, 17.849], [7.223, 6.56, 24.536], [1.973, 3.045, 24.522], [6.877, 4.654, 19.944], [4.828, 4.804, 22.521], [0.826, 8.297, 24.099], [4.824, 1.302, 22.523], [0.825, 4.797, 24.098], [4.912, 4.953, 20.418], [8.843, 1.342, 18.666], [4.781, 3.056, 24.478], [8.943, 2.975, 20.783], [4.489, 1.363, 20.434], [9.488, 2.719, 14.843], [0.861, 5.726, 17.699], [7.652, 3.044, 19.056], [4.737, 5.187, 18.511], [7.427, 6.597, 19.24], [10.07, 1.311, 22.511], [9.048, 4.915, 18.558], [10.075, 8.305, 22.516], [4.828, 8.296, 22.526], [10.028, 10.06, 24.469], [6.074, 4.807, 24.11], [8.661, 6.56, 23.004], [0.85, 6.983, 20.233], [7.546, 8.308, 22.718], [7.224, 3.058, 24.53], [7.22, 10.058, 24.528], [8.937, 10.107, 20.946], [6.672, 1.681, 16.055], [6.152, 1.916, 19.694], [2.297, 1.297, 22.707], [10.029, 6.555, 24.477], [3.776, 10.148, 16.892], [8.659, 3.061, 23.0], [3.414, 10.048, 23.005], [1.597, 1.373, 17.076], [4.482, 4.282, 16.827], [7.9, 0.402, 12.527], [10.072, 4.808, 22.515], [2.301, 8.295, 22.714], [7.545, 4.814, 22.72], [2.297, 4.796, 22.709], [0.512, 10.049, 19.414], [10.031, 3.056, 24.471], [6.076, 8.304, 24.113], [3.413, 3.048, 23.0], [5.485, 9.001, 16.76], [8.64, 1.174, 15.843], [2.858, 8.802, 12.067], [3.523, 5.902, 16.192], [3.822, 9.935, 20.808], [1.128, 6.063, 12.374], [9.018, 9.931, 17.336], [5.179, 4.451, 14.552], [9.99, 3.699, 16.438], [9.995, 6.255, 13.592], [2.909, 1.52, 15.392], [2.941, 1.171, 19.107], [2.083, 0.778, 12.41], [10.571, 5.042, 20.308], [5.801, 0.372, 14.71], [4.626, 2.193, 16.296], [3.028, 5.277, 13.953], [5.306, 2.37, 12.889], [5.876, 0.378, 12.728], [6.568, 6.899, 12.754], [7.381, 2.946, 14.372], [2.594, 3.419, 15.102]]}, "notes_on_the_results": {"known_limit": "Where our DFT code holds a lanthanide's 4f shell in the core, it uses pslibrary's PAW files with an added f projector. That projector was set by agreement with VASP, so a repeat in VASP isn't wholly independent. "}, "run_times": ["melt and quench of 2 cells with the learned potential PET-MAD, 64 runs (166 atoms): 2,064 to 7,037 s each on 4 vCPUs (AMD EPYC, Intel Xeon).", "r²SCAN relaxation in our DFT code, 128 runs (166 atoms): 518 to 2,985 s each on 16 vCPUs (AMD EPYC, Intel Xeon).", "HSE06 single point in our DFT code, 4 runs (166 atoms): 875 to 1,582 s each on 16 vCPUs (AMD EPYC, Intel Xeon)."]}